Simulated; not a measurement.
{"step": "N2H4* → 2 NH2*", "covered_by": "NH*, 14 in the cell, or 12.5 a nm²", "face": "Mo(110)", "about": "Part of a network of reactions for the thermal atomic layer deposition of Mo on itself. The slab was cut from the crystal at rev-vdW-DF2's lattice (a = 3.149 Å), and is 6.7 Å thick, with its lowest 50% of atoms held. In rev-vdW-DF2's tests of this slab with Cl, CO and an adatom, a finer k-mesh than the energies' moved an energy of adsorption by up to 0.03 eV (1.5%), a wider cell (where the site was the same) by 0.02 eV (0.8%), and more held layers by 0.02 eV (0.9%), where the percentages are of those energies' mean size. ", "method": "Plane-wave PAW DFT in our DFT code. rev-vdW-DF2 made the structures and vibrations, from starts that learned potentials proposed, and r²SCAN+rVV10, optB88-vdW and RPBE are single points on those structures. optB88-vdW is close kin to rev-vdW-DF2, so their agreement shows little. RPBE has no dispersion, so it binds large fragments too weakly, to the slab and to each other. A star marks what is adsorbed. Energies are electronic, with no zero-point energy unless they say so. PET-MAD ran with D3 dispersion. The slab is Mo64, with its lowest 32 atoms held, in a cell of 1.12 nm² by 22.5 Å, with a dipole correction. Its k-mesh is 2×2 shifted for structures and 3×3 for energies, which are extrapolated from a Gaussian smearing of 0.2 eV. Each energy had a search for lower electronic states. rev-vdW-DF2's also tested for a magnet, and the other methods have spin only where it found one. In a bond or a structure the slab's atoms are marked (s) and the layer's (l), and z is from the slab's highest atom under the layer alone. Atoms count as bonded within 1.22 times the sum of their covalent radii plus 0.1 Å, and hollows of different stacking aren't told apart. Wavenumbers are with the slab held still, so by the reduced mass the stretch of a bond to one of its atoms is too low, by up to about half where that atom is much the lighter. The layer is held still too, so the stretch of a heavy atom's bond to one of its light atoms can be several times too low. The layer's copies are spectators, and whatever the equation names is added to them. Every structure has that same count, which stay whole on the slab but are arranged anew, and its energy is taken against the layer alone, as its own search arranged it, which needn't be the lowest way. What is added can squeeze the spectators into the rest of a small cell, which can cost more than on a wide face at this coverage. Only a metal atom that is added, bare or in a complex, may bond to spectators, and not if one of its ligands is their like. Any other bond to one counts as another species, and so as another step. Whether such a layer would form, or last at a process's temperature, isn't tested here. Each reactant and product is at its lowest found, in a cell of its own with the whole layer.", "the_layer_alone_in_rev-vdW-DF2": {"copies_by_their_bonds": {"N to 3 Mo": 10, "N to 4 Mo": 4}}, "search": "The learned potential PET-MAD began 18 scans and 40 guesses with the bonds half made, tried tops in 112 further arrangements of the spectators, and refined the lowest. DFT tried 2 of its lowest paths, and a lower one may exist. Moves between sites, of the spectators too, are taken to be faster than the step.", "known_errors": ["Against 15 barriers of small molecules on Ru, Rh, Ir and NiAl, derived from measurements (three are those of functionals that match molecular beams, one of them RPBE), the mean absolute error was 0.41 eV (46% of the mean size) in rev-vdW-DF2, 0.50 (55%) in r²SCAN+rVV10, 0.35 (39%) in optB88-vdW and 0.16 (18%) in RPBE. On average rev-vdW-DF2 put the 7 from the gas 0.56 eV (77%) too low, the 5 splittings on the surface 0.29 eV (31%) too low and the 3 recombinations 0.28 eV (22%) too high. In rev-vdW-DF2, 29 differences between them of over 0.2 eV (0.87 on average) were 58% off, and 86% had the right sign. So rev-vdW-DF2 missed our pass mark (0.2 eV and 25%, with differences under 50% off and 85% right in sign). RPBE met it. Trends between faces are barely tested. No measured case had a halogen, a precursor or a large ligand, or was on Mo or a silicide.", "That check is of clean faces. Among spectators only two values were checked, water's binding among O on Ru and CO's barrier to burning among O on Rh (with 0.44 of a layer, against the measured 0.5), and the mean absolute error was 0.18 eV (20% of the mean size) in rev-vdW-DF2, 0.33 (37%) in r²SCAN+rVV10, 0.18 (21%) in optB88-vdW and 0.27 (30%) in RPBE. These are too few for a pass.", "A lower arrangement may exist. A fragment that is no step's reactant has seldom had such a start.", "Of 161 random states and tops on covered faces, a search twice as long from another seed found one lower by over 0.1 eV for 29 (18%), by 1.12 eV at most, and only a higher one for 25. It found one for 1 of the 2 that had none.", "In 14 random cases with no spin in the narrower cells, VASP's r²SCAN+rVV10 gave the saddles' heights over their two ends within 0.008 eV of this program's on average (1.0% of their mean size), and 0.04 eV at worst."], "outcome": "The top is a saddle that was converged on DFT's forces, with a negative curvature along its mode. DFT relaxations from its two sides gave the structures before and after it. Those could stop at 0.05 eV/Å, so either may be a shelf and no true minimum.", "top_above_the_reactants_eV": {"covered": {"rev-vdW-DF2": 1.09, "r²SCAN+rVV10": 1.24, "optB88-vdW": 1.1, "RPBE": 1.4, "range": "0.31 eV, 26% of their mean size (0.15 eV without RPBE)"}, "clean": {"rev-vdW-DF2": 0.28, "r²SCAN+rVV10": 0.39, "optB88-vdW": 0.24, "RPBE": 0.27}}, "top_above_the_free_molecule_eV": {"covered": {"rev-vdW-DF2": 0.35, "r²SCAN+rVV10": 0.36, "optB88-vdW": 0.33, "RPBE": 1.56, "range": "1.23 eV, 189% of their mean size (0.03 eV without RPBE)", "signs": "agree"}, "clean": {"rev-vdW-DF2": -1.45, "r²SCAN+rVV10": -1.49, "optB88-vdW": -1.47, "RPBE": -0.64}}, "top_above_the_products_eV": {"covered": {"rev-vdW-DF2": 3.49, "r²SCAN+rVV10": 3.75, "optB88-vdW": 3.47, "RPBE": 3.44, "range": "0.31 eV, 9% of their mean size (0.28 eV without RPBE)"}, "clean": {"rev-vdW-DF2": 2.93, "r²SCAN+rVV10": 3.17, "optB88-vdW": 2.94, "RPBE": 2.84}}, "reaction_energy_eV": {"covered": {"rev-vdW-DF2": -2.4, "r²SCAN+rVV10": -2.51, "optB88-vdW": -2.37, "RPBE": -2.04, "range": "0.47 eV, 20% of their mean size (0.14 eV without RPBE)", "signs": "agree"}, "clean": {"rev-vdW-DF2": -2.65, "r²SCAN+rVV10": -2.78, "optB88-vdW": -2.7, "RPBE": -2.57}}, "rise_of_the_top_from_the_clean_face_eV": {"rev-vdW-DF2": 1.8, "r²SCAN+rVV10": 1.85, "optB88-vdW": 1.8, "RPBE": 2.21, "range": "0.41 eV, 21% of their mean size (0.05 eV without RPBE)", "signs": "agree"}, "rates": {"about": "By transition-state theory, at kT/h over the highest in free energy of the top and the two sides, with no tunnelling, diffusion or count of equivalent paths. Where two fragments meet, a constant is per site, and is to be multiplied by both coverages. The adsorbate's atoms vibrate harmonically on a rigid slab, with imaginary modes and those under 50 cm⁻¹ raised to that, which understates the entropy of what is loosely bound. They leave out the layer's own vibrations and the entropy of its arrangements.", "°C": [200, 300, 400], "forward": {"rev-vdW-DF2_zero_point_change_to_the_top_eV": -0.12, "rev-vdW-DF2_prefactor_over_the_top_at_300_°C_per_s": "1.8e+12", "log10_rate_constant_per_s": {"rev-vdW-DF2": [2.0, 3.8, 5.1], "r²SCAN+rVV10": [0.3, 2.4, 3.9], "optB88-vdW": [1.8, 3.7, 5.0], "RPBE": [-1.4, 1.1, 2.8], "range": [3.4, 2.7, 2.3], "range_without_RPBE": [1.7, 1.4, 1.2]}}, "backward": {"rev-vdW-DF2_zero_point_change_to_the_top_eV": -0.06, "rev-vdW-DF2_prefactor_over_the_top_at_300_°C_per_s": "2.1e+13", "log10_rate_constant_per_s": {"rev-vdW-DF2": [-23.2, -16.8, -12.3], "r²SCAN+rVV10": [-26.0, -19.1, -14.2], "optB88-vdW": [-23.0, -16.6, -12.1], "RPBE": [-22.7, -16.4, -11.9], "range": [3.3, 2.7, 2.3], "range_without_RPBE": [3.0, 2.5, 2.1]}}, "from_the_gas": {"about": "Of an ideal gas that is trapped at every collision, and then either leaves or takes this step, on 15 sites a nm². It assumes a free way to where the path begins, which may be a ready hole in the layer, so the real chance may be orders of magnitude lower.", "collisions_per_site_and_s_at_10_Pa": [14000.0, 13000.0, 12000.0], "log10_chance_per_collision_if_the_way_in_is_free": {"rev-vdW-DF2": [-7.7, -7.0, -6.5], "r²SCAN+rVV10": [-7.8, -7.1, -6.6], "optB88-vdW": [-7.4, -6.8, -6.3], "RPBE": [-20.6, -17.7, -15.6], "range": [13.2, 10.9, 9.3], "range_without_RPBE": [0.4, 0.3, 0.3]}}}, "in_rev-vdW-DF2": {"apart": {"N2H4*": "N to 1 Mo", "NH2*": "N to 2 Mo"}, "along_the_path": {"before": {"eV_against_the_top_on_the_structures_mesh": -0.72, "parting_N1–N4_Å": 1.44, "bonded": "N to 1 Mo (×2)"}, "top": {"eV_against_the_top_on_the_structures_mesh": 0.0, "parting_N1–N4_Å": 1.9, "bonded": "N to 1 Mo (×2)"}, "after": {"eV_against_the_top_on_the_structures_mesh": -2.78, "parting_N1–N4_Å": 2.76, "bonded": "N to 2 Mo (×2)"}}, "at_the_top": {"bonds_to_the_slab_Å": {"N1–Mo(s)": [2.23], "N4–Mo(s)": [2.19]}, "own_bonds_Å": {"N1–H2": 1.03, "N1–H3": 1.03, "N4–H5": 1.02, "N4–H6": 1.04}, "bader_charge_e": -0.32, "bader_charges_e": {"N1": -0.8, "H2": 0.34, "H3": 0.31, "N4": -0.83, "H5": 0.36, "H6": 0.3}, "work_function_eV": {"the_layer_alone": 2.8, "with_it": 2.46}, "wavenumbers_cm-1": "463i 164 238 242 303 356 552 607 712 768 801 865 1457 1474 3183 3231 3365 3390", "to_the_nearest_spectators_Å": ["N1–N(l) 2.59", "N1–N(l) 2.67", "N4–N(l) 2.73"], "structure_Å": "N1 0.00 0.00 1.98; H2 0.97 -0.26 2.22; H3 -0.60 -0.20 2.79; N4 0.16 1.89 1.90; H5 -0.83 2.05 2.14; H6 0.74 2.28 2.67; Mo(s) -0.91 -0.36 -0.02; Mo(s) 0.95 1.96 -0.14; N(l) -2.34 0.58 1.05; N(l) -1.40 -2.08 1.07; N(l) 1.91 3.65 0.77"}}, "notes": ["In RPBE the reactant lies above the free molecule at this structure, so barriers and rates from that state mean little there."], "run_times": ["a search for a fragment's layers with the learned potential PET-MAD (100 atoms): 1,037 s on 16 vCPUs (AMD EPYC).", "anneals by molecular dynamics, and relaxations with a learned potential, and not DFT (92 atoms): 89 s on one shared H100.", "relaxations with a learned potential, and not DFT (92 atoms): 1 s on one shared H100.", "rev-vdW-DF2 relaxation of a slab in our DFT code, 5 runs (92 atoms): 44 to 115 s each on 16 vCPUs (AMD EPYC, Intel Xeon).", "rev-vdW-DF2 single point on a slab in our DFT code, with a search for lower electronic states, 3 runs (92 to 98 atoms): 23 to 3,690 s each on 16 vCPUs (AMD EPYC, Intel Xeon).", "a search for a fragment's poses with the learned potential PET-MAD (70 atoms): 176 s on 16 vCPUs (AMD EPYC).", "a search for a step's saddles with the learned potential PET-MAD, 2 runs (70 to 98 atoms): 758 to 2,980 s each on 16 vCPUs (AMD EPYC, Intel Xeon).", "a search for a fragment's poses among spectators with the learned potential PET-MAD (98 atoms): 478 s on 16 vCPUs (Intel Xeon).", "rev-vdW-DF2 search for a saddle and its ends in our DFT code, with the learned potential PET-MAD choosing the steps (98 atoms): 712 s on 16 vCPUs (AMD EPYC).", "r²SCAN+rVV10 single point on a slab in our DFT code, with a search for lower electronic states, 2 runs (92 to 98 atoms): 138 to 506 s each on 16 vCPUs (AMD EPYC, Intel Xeon).", "optB88-vdW single point on a slab in our DFT code, with a search for lower electronic states, 2 runs (92 to 98 atoms): 47 to 106 s each on 16 vCPUs (AMD EPYC, Intel Xeon).", "RPBE single point on a slab in our DFT code, with a search for lower electronic states, 2 runs (92 to 98 atoms): 36 to 38 s each on 16 vCPUs (AMD EPYC).", "rev-vdW-DF2 force constants of an adsorbate by finite differences in our DFT code (98 atoms): 1,092 s on 16 vCPUs (Intel Xeon)."]}